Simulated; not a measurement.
{"formula": "RbKCoBr4", "space_group": "P2_1/m", "property": "magnetic ordering temperature, exchange couplings and magnons", "method": {"name": "r²SCAN+U+rVV10 (U = 2.3 eV on Co) fit to collinear orders' energies, with a classical Monte Carlo", "program": "The DFT code and UppASD 6.0.2", "known_error": "On oxides and fluorides with a U it was mostly too low, and came within a quarter of the measured ordering temperature for 7 of 9 in our first test but only 1 of 11 in a second, where it gave 0.1 to 2 times the measured one, and it was far too high for a ferromagnetic iodide."}, "notes": ["These values belong to the calculated collinear order, which may well not be the real one, and another order would have others.", "The couplings are from the energies of collinear orders, with the relaxed crystal held. 15 runs were made, in cells of up to 28 atoms. The k-meshes have 12 to 24 points.", "The Curie–Weiss temperature is much rougher than an ordering temperature, and can have the wrong sign where couplings compete.", "A coupling's neighbours are the number of such pairs that an atom of its first site has, on average.", "With the same couplings, quantum spins S would have mean-field and Curie–Weiss temperatures (S + 1)/S times as large as these classical ones.", "With a U the couplings and magnons may still be too strong. Classical spins order too low, which can hide that in the temperature.", "The remaining notes are on the crystal's structure and ground state.", "In our tests on five chlorides and bromides, the gap in r²SCAN with a U was up to 1.5 eV too narrow.", "r²SCAN+U+rVV10 can choose the wrong magnetic order, or give one to a crystal that really has none."], "caution": "Some of these results are doubtful; see the notes after them.", "structure": {"cell": {"a": 7.106, "b": 7.361, "c": 9.428, "beta": 109.46}, "sites": [["Rb", "2e", 0.2154, 0.25, 0.4228], ["K", "2e", 0.288, 0.25, 0.9548], ["Co", "2e", 0.7078, 0.25, 0.797], ["Br", "2e", 0.891, 0.25, 0.0634], ["Br", "2e", 0.9127, 0.25, 0.6387], ["Br", "4f", 0.5161, 0.4943, 0.2601]], "relaxed_in": "r²SCAN+U+rVV10 (U = 2.3 eV on Co)", "starting_structure": "a calculated one from the Alexandria database"}, "values": {"neel_temperature_K": null, "mean_field_temperature_K": null, "curie_weiss_temperature_K": -7.1, "model_keeps_the_order": null, "magnon_bandwidth_meV": null, "mean_spins_with_what_they_induce_μB": {"Co": 3.0}, "chief_couplings": [{"pair": "Co–Co", "distance_Å": 5.9, "neighbours": 2, "spins": "half opposed", "J_meV": -0.01}, {"pair": "Co–Co", "distance_Å": 6.53, "neighbours": 2, "spins": "half opposed", "J_meV": -0.09}, {"pair": "Co–Co", "distance_Å": 6.67, "neighbours": 2, "spins": "half opposed", "J_meV": -0.17}, {"pair": "Co–Co", "distance_Å": 7.11, "neighbours": 2, "spins": "opposed", "J_meV": -0.04}, {"pair": "Co–Co", "distance_Å": 7.36, "neighbours": 2, "spins": "opposed", "J_meV": -0.58}, {"pair": "Co–Co", "distance_Å": 8.81, "neighbours": 2, "spins": "half opposed", "J_meV": -0.03}]}, "ground_state": {"method": "r²SCAN+U+rVV10", "program": "dft", "energy_above_hull_meV_per_atom": 0, "magnetic_order": "antiferromagnetic"}, "notes_on_the_results": {"notes": ["They are fitted to E = −Σ J e·e over pairs of unit vectors, so a positive J favours parallel spins. There are 6 couplings, out to 8.8 Å, which take in those of longer bonds. The fit misses the energies by 0.00 meV per spin, where those energies span 1.5 meV per spin.", "All of one atom's couplings add up to: Co +1.23 meV. In such a sum each counts as positive where it favours this order. In the model, parallel spins lie 1.5 meV per spin above this order, with the structure held.", "Cooled in UppASD, the model ends in a spiral or canted state, 0.01 meV per spin below this order. That gain is 1.5% of the cooled state's energy. In that state the Co–Co pairs at 6.67 Å that are parallel in this order have a mean cosine of −0.05, and the Co–Co pairs at 6.67 Å that are opposed in this order have a mean cosine of −0.09. The gain is under twice what the fit misses its own energies by, so it doesn't show which state is really lower.", "In a classical Monte Carlo (UppASD) the cooled state orders at 1.3 K, against 4.8 K in mean field. Since that state isn't the collinear order that was calculated, neither of its temperatures is given as a value. In one direction its order has next to no stiffness, since its layers or chains are hardly coupled or since couplings cancel, and a lone layer or chain of such spins never quite orders. So the Monte Carlo's figure is only an estimate: the temperature at which the order spreads across the finite sample that was simulated, or across one of its layers. Whether and where the real crystal orders would depend on its anisotropy and on quantum fluctuations, which are left out."]}, "run_times": {"this_property": ["r²SCAN+U+rVV10 single point, 13 runs (28 atoms, 12 k-points, spin-polarised): 9 to 26 s each on 16 vCPUs, summing to 4.0 min.", "r²SCAN+U+rVV10 single point, 2 runs (14 atoms, 24 k-points, spin-polarised): 14 to 18 s each on 4 vCPUs (AMD EPYC).", "UppASD, classical Heisenberg Monte Carlo temperature scan with the model's ground state (4 spins and 24 couplings per cell, supercells of some thousands of spins): 41 s on 16 vCPUs (AMD EPYC).", "Together these used 77 vCPU-minutes."]}}